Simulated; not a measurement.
{"formula": "ZnMo2O4", "space_group": "P-1", "property": "band gap", "method": {"name": "HSE06, without phonons or spin–orbit coupling", "program": "dft", "known_error": "In our one test on a magnet of a 4d or 5d metal HSE06's gap was about 2 eV wider than the measured one, and in 44 magnetic insulators of 3d metals it missed by 0.7 eV on average."}, "notes": ["Whether the gap is direct is judged in the zone of the magnetic cell, which is twice as large as the crystal's primitive cell and folds its bands.", "An atomic sphere holds only a third to three quarters of a 4d or 5d ion's spin.", "The remaining notes are on the crystal's structure and ground state.", "The gap in r²SCAN+U may be too narrow, but a U on Mo or W can also open a gap in a crystal that is really a metal.", "r²SCAN+U can choose the wrong magnetic order, or give one to a crystal that really has none."], "caution": "Some of these results are doubtful; see the notes after them.", "structure": {"cell": {"a": 3.227, "b": 7.49, "c": 7.801, "alpha": 78.48, "beta": 79.42, "gamma": 78.02}, "sites": [["Zn", "2i", 0.1053, 0.4062, 0.3954], ["Mo", "2i", 0.1657, 0.0092, 0.691], ["Mo", "2i", 0.3576, 0.3181, 0.9644], ["O", "2i", 0.1314, 0.8255, 0.9044], ["O", "2i", 0.1791, 0.508, 0.146], ["O", "2i", 0.2203, 0.1328, 0.4184], ["O", "2i", 0.4608, 0.8517, 0.2336]], "relaxed_in": "r²SCAN+U (U = 2.7 eV on Mo)", "starting_structure": "a calculated one from the Materials Project"}, "values": {"band_gap_eV": 1.06, "gap_type": "indirect, but nearly direct", "least_direct_gap_eV": 1.08, "sizes_of_the_largest_moments_within_atomic_spheres_μB": {"Mo": 1.65}}, "ground_state": {"method": "r²SCAN+U", "program": "dft", "energy_above_hull_meV_per_atom": 123, "band_gap_eV": 0.54, "magnetic_order": "antiferromagnetic"}, "notes_on_the_results": {"notes": ["HSE06 can hold up moments and open a false gap in a compound of a 4d or 5d metal that is really a metal, as many ruthenates and molybdates are.", "The remaining notes are on the crystal's structure and ground state.", "The crystal's relaxation began in space group P1 with 14 atoms in the primitive cell, and ended within 0.03 Å of the higher symmetry of space group P-1.", "The crystal lies 123 meV per atom above another structure of this formula, one from the Materials Project in space group Fd-3m.", "A U works against bonds between atoms of Mo or W, and favours moments in their place. In this crystal, atoms of Mo or W have moments, and their polyhedra share edges or faces. Not all such neighbours really bond. But if these do, their moments, their couplings and the gap may be false, and a form with shorter bonds may be more stable. An oxide may also seem much more stable than it is: of 36 with such moments, the U lowered the energy above the hull in 28, and by over 100 meV per atom in 11."]}, "run_times": {"this_property": ["HSE06 single point with band energies (28 atoms, 24 k-points, bands at 6 k-points, spin-polarised): 99 s on 16 vCPUs (AMD EPYC)."]}}